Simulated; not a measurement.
{"material": "amorphous Nd₀.₈Ti₀.₂O₁.₆ on Si", "family": "amorphous insulators on silicon, germanium and other cubic channels", "design": {"channel": "Si", "host": "Nd", "guest": "Ti", "share": 0.2, "nitrogen": 0}, "what": "one periodic stack of amorphous Nd₀.₈Ti₀.₂O₁.₆ and Si(001), with two interfaces", "formula": "Nd32Ti8O80Si88", "method": "A stack is periodic, with two abrupt interfaces on Si(001), and has no native oxide, interlayer, hydrogen or fixed charge. The insulator has just enough extra anions to take the electrons of the faces' cut bonds. The insulator was melted and quenched between the faces by the learned potential PET-MAD, with every mass set to 25 u, under restraints that keep the channel whole, its back bonds free of anions, the anions apart and the film unpolarised. Then r²SCAN relaxed it for up to about eight steps at one k-point, with the channel's inner planes held, and lined up the two sides by the potentials at their atoms. The insulator's edges are medians over 6 cells of the glass alone, which PET-MAD quenched and r²SCAN relaxed. They are from PBE0 with 1/ε∞ of exact exchange, in one snapshot of PET-MAD's zero-point and 300 K vibrations. The channel's edges are HSE06's at r²SCAN's lattice, with the valence edge raised as spin–orbit coupling raises r²SCAN's. The code is our DFT code, but for the channel's lattice and spin–orbit shift and the glass's ε∞, which are VASP's.", "check_against_measurements": {"summary": "This method failed its check, against internal photoemission from one group on 12 channels and photoemission from seven groups on silicon. Between channels, a change in the insulator's conduction edge over the channel's valence edge was 0.68 eV off (root mean square), where 0.5 was allowed and predicting no change gives 0.70. A change of insulator was 0.69 eV off for electrons, against 0.64, and 0.87 for holes, against 0.92. Without silica, both were about twice as far off as predicting no change. Against internal photoemission, the conduction edges of insulators other than silica lay 0.5 eV too low on silicon, on average, and 0.5 eV too high on germanium. Barriers for holes were 0.7 eV too high on average, and Al₂O₃'s and HfO₂'s on silicon 0.9 to 2.3 eV too high. Nine of the alloy channels weren't compared, SiGe among them. The channel's gap, which the barrier for electrons subtracts, is unchecked, as are the density, the permittivity and the bonds.", "properties": {}}, "known_limit": "Where our DFT code holds a lanthanide's 4f shell in the core, it uses pslibrary's PAW files with an added f projector. That projector was set by agreement with VASP, so a repeat in VASP isn't wholly independent.", "caveats": ["The potential feels no long-range field, and it sets where the ions near the interface end up, and so the interface's dipole. Melting eight pairs again in r²SCAN moved their mean barriers by up to 0.7 eV, and the standard errors leave that out.", "A stack has a gap if r²SCAN gives it over 0.3 eV at its one k-point. The others are averaged in, and the mean is unsound if they are the majority.", "The learned potential treated Nd as La. DFT has Nd with its 4f shell in the core, so the edges leave out any 4f levels.", "By our own rule, a cell is partly crystallised if its cations' strongest Bragg peak is over half a perfect crystal's. Glassy ones have 0.15 to 0.4 of it, and some lie between.", "The hybrid's gaps of these glasses can miss those of real films by about 2 eV either way. Silica's is 9.9 eV against a measured 8.9 (Afanas'ev and Stesmans, 2000)."], "this_stack": {"electron_barrier_ev": 1.804, "hole_barrier_ev": 2.242, "r2scan_gap_at_one_k_point_ev": 1.195}, "mean_of_all_stacks": {"electron_barrier_ev": 1.681, "hole_barrier_ev": 2.363, "percent_with_a_gap": 100.0}, "partly_crystallised": false, "strongest_bragg_peak_of_the_cations": 0.216, "mean_atom_of_the_channel_faces": {"bonds_to_insulator_anions": 2.0, "bonds_to_insulator_cations": 0.0, "bonds_along_the_face": 0.0, "share_with_under_four_bonds": 0.0}, "largest_force_left_ev_angstrom": 0.405, "quench_ps": 14.4, "structure_from_learned_potential": {"lattice_angstrom": [[10.88, 0.0, 0.0], [0.0, 10.88, 0.0], [0.0, 0.0, 31.77]], "sites_fractional": [["Si", 0.0303, 0.0125, 0.4317], ["Si", 0.2427, 0.222, 0.4297], ["Si", 0.9921, 0.4854, 0.4245], ["Si", 0.2707, 0.7709, 0.4249], ["Si", 0.4849, 0.9739, 0.4285], ["Si", 0.7795, 0.2759, 0.43], ["Si", 0.5284, 0.5142, 0.4295], ["Si", 0.7317, 0.7253, 0.4236], ["Si", 0.1351, 0.369, 0.387], ["Si", 0.3824, 0.1203, 0.3853], ["Si", 0.1275, 0.8765, 0.3839], ["Si", 0.3811, 0.621, 0.3873], ["Si", 0.6312, 0.3725, 0.3859], ["Si", 0.88, 0.1211, 0.3901], ["Si", 0.6227, 0.8695, 0.3841], ["Si", 0.8795, 0.6236, 0.3831], ["Si", 0.0012, 0.2481, 0.3441], ["Si", 0.2522, 0.0024, 0.3417], ["Si", 0.0015, 0.7521, 0.342], ["Si", 0.2522, 0.4999, 0.3439], ["Si", 0.5024, 0.2504, 0.3432], ["Si", 0.7511, 0.0014, 0.3446], ["Si", 0.4981, 0.7472, 0.3417], ["Si", 0.7509, 0.4994, 0.3416], ["Si", 0.125, 0.125, 0.2996], ["Si", 0.375, 0.375, 0.2996], ["Si", 0.125, 0.625, 0.2996], ["Si", 0.375, 0.875, 0.2996], ["Si", 0.625, 0.125, 0.2996], ["Si", 0.875, 0.375, 0.2996], ["Si", 0.625, 0.625, 0.2996], ["Si", 0.875, 0.875, 0.2996], ["Si", 0.0, 0.0, 0.2568], ["Si", 0.25, 0.25, 0.2568], ["Si", 0.0, 0.5, 0.2568], ["Si", 0.25, 0.75, 0.2568], ["Si", 0.5, 0.0, 0.2568], ["Si", 0.75, 0.25, 0.2568], ["Si", 0.5, 0.5, 0.2568], ["Si", 0.75, 0.75, 0.2568], ["Si", 0.125, 0.375, 0.214], ["Si", 0.375, 0.125, 0.214], ["Si", 0.125, 0.875, 0.214], ["Si", 0.375, 0.625, 0.214], ["Si", 0.625, 0.375, 0.214], ["Si", 0.875, 0.125, 0.214], ["Si", 0.625, 0.875, 0.214], ["Si", 0.875, 0.625, 0.214], ["Si", 0.0, 0.25, 0.1712], ["Si", 0.25, 0.0, 0.1712], ["Si", 0.0, 0.75, 0.1712], ["Si", 0.25, 0.5, 0.1712], ["Si", 0.5, 0.25, 0.1712], ["Si", 0.75, 0.0, 0.1712], ["Si", 0.5, 0.75, 0.1712], ["Si", 0.75, 0.5, 0.1712], ["Si", 0.125, 0.125, 0.1284], ["Si", 0.375, 0.375, 0.1284], ["Si", 0.125, 0.625, 0.1284], ["Si", 0.375, 0.875, 0.1284], ["Si", 0.625, 0.125, 0.1284], ["Si", 0.875, 0.375, 0.1284], ["Si", 0.625, 0.625, 0.1284], ["Si", 0.875, 0.875, 0.1284], ["Si", 0.0009, 0.9993, 0.0837], ["Si", 0.2501, 0.249, 0.0843], ["Si", 0.9978, 0.502, 0.0866], ["Si", 0.2505, 0.7485, 0.0845], ["Si", 0.4987, 0.0008, 0.0862], ["Si", 0.753, 0.2471, 0.0865], ["Si", 0.5009, 0.4994, 0.0841], ["Si", 0.7494, 0.75, 0.0843], ["Si", 0.1191, 0.3764, 0.0441], ["Si", 0.3758, 0.1212, 0.041], ["Si", 0.1259, 0.8729, 0.04], ["Si", 0.3741, 0.6224, 0.0401], ["Si", 0.6319, 0.3711, 0.0434], ["Si", 0.8724, 0.1239, 0.0413], ["Si", 0.6226, 0.878, 0.0431], ["Si", 0.8748, 0.6227, 0.0416], ["Si", 0.9856, 0.2645, 0.0002], ["Si", 0.2767, 0.9713, 0.9975], ["Si", 0.0139, 0.729, 0.9983], ["Si", 0.2214, 0.5154, 0.0001], ["Si", 0.5247, 0.2298, 0.0014], ["Si", 0.7263, 0.0183, 0.9988], ["Si", 0.487, 0.7682, 0.9999], ["Si", 0.7771, 0.472, 0.9999], ["O", 0.2011, 0.7294, 0.4679], ["Nd", 0.1239, 0.8224, 0.8069], ["O", 0.479, 0.116, 0.7878], ["O", 0.9655, 0.772, 0.952], ["O", 0.4025, 0.0347, 0.5399], ["O", 0.9208, 0.2221, 0.7609], ["O", 0.4305, 0.1033, 0.8891], ["O", 0.9963, 0.6278, 0.5443], ["O", 0.6864, 0.1566, 0.729], ["O", 0.6428, 0.1118, 0.548], ["O", 0.2187, 0.4893, 0.5271], ["O", 0.344, 0.8319, 0.821], ["O", 0.7446, 0.2907, 0.6525], ["Nd", 0.3405, 0.2451, 0.8271], ["O", 0.1522, 0.6111, 0.8311], ["Nd", 0.968, 0.1651, 0.8311], ["O", 0.6642, 0.3607, 0.8882], ["O", 0.3664, 0.8815, 0.4432], ["Nd", 0.8001, 0.3615, 0.7241], ["O", 0.4882, 0.6091, 0.6073], ["O", 0.2568, 0.4571, 0.9551], ["Ti", 0.7864, 0.9027, 0.8285], ["O", 0.2145, 0.6356, 0.7445], ["O", 0.5901, 0.6151, 0.8754], ["Nd", 0.6606, 0.1118, 0.8944], ["Nd", 0.5944, 0.1114, 0.6628], ["Nd", 0.4045, 0.7896, 0.6317], ["O", 0.3271, 0.6754, 0.9019], ["O", 0.0616, 0.198, 0.9635], ["O", 0.3407, 0.4459, 0.7874], ["O", 0.8661, 0.4541, 0.5935], ["Nd", 0.1484, 0.7806, 0.6986], ["Nd", 0.6717, 0.5034, 0.6262], ["O", 0.8444, 0.542, 0.763], ["Nd", 0.2349, 0.1335, 0.7151], ["O", 0.7267, 0.5139, 0.9539], ["O", 0.1859, 0.2342, 0.7765], ["Ti", 0.8112, 0.3813, 0.9129], ["O", 0.7323, 0.1164, 0.8225], ["Nd", 0.5161, 0.2341, 0.4993], ["O", 0.6501, 0.9049, 0.8687], ["Nd", 0.4405, 0.5438, 0.7271], ["O", 0.232, 0.9221, 0.6429], ["Nd", 0.7282, 0.7484, 0.9133], ["O", 0.431, 0.7562, 0.7004], ["O", 0.8974, 0.0538, 0.5958], ["Ti", 0.68, 0.7486, 0.516], ["Nd", 0.7199, 0.5248, 0.8257], ["O", 0.7739, 0.9637, 0.9543], ["Nd", 0.8722, 0.0158, 0.7331], ["O", 0.6415, 0.5177, 0.6972], ["Nd", 0.4274, 0.558, 0.5403], ["O", 0.7362, 0.8811, 0.5454], ["O", 0.8004, 0.6675, 0.6457], ["Nd", 0.792, 0.8724, 0.6185], ["O", 0.0317, 0.5378, 0.4702], ["O", 0.5549, 0.6369, 0.7789], ["O", 0.4687, 0.2959, 0.9606], ["O", 0.121, 0.6251, 0.9859], ["Nd", 0.2345, 0.9213, 0.5163], ["O", 0.1599, 0.1752, 0.87], ["O", 0.6299, 0.6228, 0.441], ["O", 0.9516, 0.9658, 0.7992], ["Nd", 0.3906, 0.6084, 0.8335], ["Nd", 0.4516, 0.9008, 0.7587], ["O", 0.645, 0.348, 0.7843], ["Nd", 0.1367, 0.4636, 0.7713], ["O", 0.0099, 0.8352, 0.6245], ["O", 0.7386, 0.2474, 0.4784], ["O", 0.1436, 0.0487, 0.5688], ["O", 0.1501, 0.3491, 0.6136], ["O", 0.5561, 0.9344, 0.6064], ["Nd", 0.8583, 0.081, 0.5243], ["O", 0.1351, 0.852, 0.8815], ["O", 0.9523, 0.8055, 0.7228], ["Ti", 0.1752, 0.438, 0.6619], ["O", 0.8786, 0.9897, 0.8743], ["Nd", 0.004, 0.9924, 0.9279], ["O", 0.8241, 0.7463, 0.8421], ["O", 0.4316, 0.0552, 0.7], ["O", 0.6256, 0.1264, 0.9829], ["O", 0.3829, 0.8694, 0.9827], ["Ti", 0.0905, 0.9864, 0.6204], ["Nd", 0.4874, 0.4996, 0.9283], ["Ti", 0.1379, 0.6256, 0.5138], ["O", 0.521, 0.7962, 0.5235], ["O", 0.422, 0.344, 0.5542], ["Nd", 0.2677, 0.2363, 0.9293], ["O", 0.1372, 0.1177, 0.4395], ["Nd", 0.937, 0.2593, 0.6204], ["O", 0.28, 0.3712, 0.699], ["Ti", 0.5544, 0.9699, 0.5494], ["O", 0.2001, 0.6025, 0.649], ["O", 0.2983, 0.2493, 0.4761], ["Ti", 0.6319, 0.1818, 0.7825], ["Nd", 0.216, 0.2753, 0.5481], ["O", 0.2388, 0.7304, 0.5481], ["O", 0.3692, 0.4008, 0.8778], ["O", 0.2253, 0.9329, 0.7464], ["Nd", 0.994, 0.6143, 0.6167], ["O", 0.5553, 0.7163, 0.9587], ["O", 0.7182, 0.8906, 0.7733], ["Nd", 0.7592, 0.7018, 0.7276], ["O", 0.8646, 0.2265, 0.9017], ["O", 0.883, 0.3856, 0.4392], ["Nd", 0.8722, 0.4539, 0.5204], ["O", 0.2302, 0.0139, 0.9509], ["O", 0.4906, 0.4555, 0.4742], ["Nd", 0.1234, 0.6343, 0.9021], ["O", 0.018, 0.4302, 0.682], ["O", 0.7267, 0.9556, 0.6785], ["O", 0.0567, 0.0938, 0.6649], ["O", 0.8809, 0.3672, 0.9805], ["O", 0.7778, 0.7788, 0.4685], ["O", 0.8894, 0.4883, 0.8799], ["O", 0.0054, 0.9679, 0.4797], ["Nd", 0.352, 0.8985, 0.8931], ["O", 0.9658, 0.267, 0.5411], ["O", 0.5495, 0.0306, 0.4693], ["O", 0.6918, 0.5966, 0.5384]]}, "structure_after_r2scan": {"lattice_angstrom": [[10.88, 0.0, 0.0], [0.0, 10.88, 0.0], [0.0, 0.0, 31.77]], "sites_fractional": [["Si", 0.0228, 0.0167, 0.4328], ["Si", 0.2393, 0.2211, 0.4313], ["Si", 0.987, 0.486, 0.4271], ["Si", 0.2632, 0.7737, 0.4264], ["Si", 0.4767, 0.976, 0.4292], ["Si", 0.7738, 0.2788, 0.4314], ["Si", 0.5243, 0.512, 0.4296], ["Si", 0.7265, 0.7251, 0.4251], ["Si", 0.1309, 0.3697, 0.3891], ["Si", 0.3779, 0.1219, 0.3855], ["Si", 0.1213, 0.8783, 0.385], ["Si", 0.3756, 0.6221, 0.389], ["Si", 0.6281, 0.3731, 0.3858], ["Si", 0.876, 0.1253, 0.3907], ["Si", 0.6189, 0.8709, 0.3858], ["Si", 0.8777, 0.625, 0.3848], ["Si", 0.0005, 0.2488, 0.3445], ["Si", 0.2493, 0.0011, 0.342], ["Si", 0.0, 0.7512, 0.3422], ["Si", 0.2497, 0.4989, 0.3446], ["Si", 0.501, 0.2493, 0.343], ["Si", 0.7493, 0.001, 0.3451], ["Si", 0.4966, 0.7465, 0.3426], ["Si", 0.7509, 0.4998, 0.3421], ["Si", 0.125, 0.125, 0.2996], ["Si", 0.375, 0.375, 0.2996], ["Si", 0.125, 0.625, 0.2996], ["Si", 0.375, 0.875, 0.2996], ["Si", 0.625, 0.125, 0.2996], ["Si", 0.875, 0.375, 0.2996], ["Si", 0.625, 0.625, 0.2996], ["Si", 0.875, 0.875, 0.2996], ["Si", 0.0, 0.0, 0.2568], ["Si", 0.25, 0.25, 0.2568], ["Si", 0.0, 0.5, 0.2568], ["Si", 0.25, 0.75, 0.2568], ["Si", 0.5, 0.0, 0.2568], ["Si", 0.75, 0.25, 0.2568], ["Si", 0.5, 0.5, 0.2568], ["Si", 0.75, 0.75, 0.2568], ["Si", 0.125, 0.375, 0.214], ["Si", 0.375, 0.125, 0.214], ["Si", 0.125, 0.875, 0.214], ["Si", 0.375, 0.625, 0.214], ["Si", 0.625, 0.375, 0.214], ["Si", 0.875, 0.125, 0.214], ["Si", 0.625, 0.875, 0.214], ["Si", 0.875, 0.625, 0.214], ["Si", 0.0, 0.25, 0.1712], ["Si", 0.25, 0.0, 0.1712], ["Si", 0.0, 0.75, 0.1712], ["Si", 0.25, 0.5, 0.1712], ["Si", 0.5, 0.25, 0.1712], ["Si", 0.75, 0.0, 0.1712], ["Si", 0.5, 0.75, 0.1712], ["Si", 0.75, 0.5, 0.1712], ["Si", 0.125, 0.125, 0.1284], ["Si", 0.375, 0.375, 0.1284], ["Si", 0.125, 0.625, 0.1284], ["Si", 0.375, 0.875, 0.1284], ["Si", 0.625, 0.125, 0.1284], ["Si", 0.875, 0.375, 0.1284], ["Si", 0.625, 0.625, 0.1284], ["Si", 0.875, 0.875, 0.1284], ["Si", 0.0015, 0.9994, 0.0834], ["Si", 0.2508, 0.2487, 0.0843], ["Si", 0.9982, 0.5028, 0.0862], ["Si", 0.2506, 0.749, 0.0847], ["Si", 0.4995, 0.9997, 0.0865], ["Si", 0.7536, 0.2475, 0.0855], ["Si", 0.5022, 0.4989, 0.0838], ["Si", 0.75, 0.7497, 0.0842], ["Si", 0.122, 0.3781, 0.044], ["Si", 0.3789, 0.122, 0.0415], ["Si", 0.1291, 0.8748, 0.0395], ["Si", 0.3747, 0.6233, 0.0407], ["Si", 0.6352, 0.375, 0.0418], ["Si", 0.8731, 0.1225, 0.0399], ["Si", 0.6219, 0.8763, 0.0431], ["Si", 0.8765, 0.6254, 0.0404], ["Si", 0.9896, 0.2657, 0.0003], ["Si", 0.2839, 0.9716, 0.9973], ["Si", 0.0158, 0.734, 0.9971], ["Si", 0.2238, 0.519, 0.9997], ["Si", 0.5255, 0.2325, 0.0014], ["Si", 0.7215, 0.0174, 0.9981], ["Si", 0.4891, 0.7639, 0.9991], ["Si", 0.7823, 0.4752, 0.9967], ["O", 0.1913, 0.7359, 0.4697], ["Nd", 0.1294, 0.8231, 0.8058], ["O", 0.477, 0.1274, 0.7912], ["O", 0.9696, 0.7783, 0.9507], ["O", 0.391, 0.0326, 0.5408], ["O", 0.922, 0.2151, 0.7545], ["O", 0.4225, 0.1152, 0.8881], ["O", 0.9939, 0.628, 0.5471], ["O", 0.6756, 0.1667, 0.7315], ["O", 0.6357, 0.1138, 0.5473], ["O", 0.2175, 0.4922, 0.5284], ["O", 0.3422, 0.8503, 0.8186], ["O", 0.7183, 0.2962, 0.6535], ["Nd", 0.3367, 0.2402, 0.8301], ["O", 0.1579, 0.6178, 0.8346], ["Nd", 0.9726, 0.1651, 0.8252], ["O", 0.6578, 0.3369, 0.8948], ["O", 0.3584, 0.8844, 0.4449], ["Nd", 0.7891, 0.3652, 0.7238], ["O", 0.4686, 0.6042, 0.6078], ["O", 0.2633, 0.4668, 0.954], ["Ti", 0.7931, 0.8944, 0.8302], ["O", 0.1864, 0.6734, 0.7497], ["O", 0.5909, 0.6043, 0.8697], ["Nd", 0.6766, 0.102, 0.8948], ["Nd", 0.5779, 0.1229, 0.6677], ["Nd", 0.3863, 0.7972, 0.6228], ["O", 0.3492, 0.6897, 0.8997], ["O", 0.0712, 0.2048, 0.9638], ["O", 0.3517, 0.4753, 0.7849], ["O", 0.8432, 0.463, 0.5942], ["Nd", 0.1326, 0.8011, 0.6955], ["Nd", 0.6542, 0.5092, 0.6277], ["O", 0.831, 0.5523, 0.7593], ["Nd", 0.2004, 0.1563, 0.7191], ["O", 0.7406, 0.5166, 0.9493], ["O", 0.1663, 0.251, 0.7865], ["Ti", 0.8116, 0.3648, 0.9114], ["O", 0.7381, 0.1177, 0.8216], ["Nd", 0.5096, 0.235, 0.5007], ["O", 0.649, 0.8985, 0.8698], ["Nd", 0.4238, 0.5739, 0.7224], ["O", 0.2125, 0.9152, 0.6343], ["Nd", 0.7317, 0.7568, 0.9153], ["O", 0.3863, 0.7747, 0.6934], ["O", 0.8837, 0.0666, 0.5983], ["Ti", 0.676, 0.7513, 0.5196], ["Nd", 0.7417, 0.5301, 0.8252], ["O", 0.7589, 0.9569, 0.9532], ["Nd", 0.8513, 0.0129, 0.7358], ["O", 0.6192, 0.525, 0.6979], ["Nd", 0.4235, 0.5526, 0.5402], ["O", 0.7324, 0.8821, 0.5498], ["O", 0.7691, 0.6836, 0.6449], ["Nd", 0.7746, 0.8912, 0.6231], ["O", 0.0271, 0.5387, 0.4728], ["O", 0.5313, 0.6857, 0.7689], ["O", 0.4612, 0.3026, 0.9629], ["O", 0.1218, 0.6271, 0.9853], ["Nd", 0.2239, 0.9273, 0.5164], ["O", 0.1469, 0.1498, 0.8743], ["O", 0.626, 0.62, 0.4405], ["O", 0.9556, 0.9629, 0.7996], ["Nd", 0.4084, 0.6375, 0.8294], ["Nd", 0.4202, 0.9167, 0.7518], ["O", 0.6591, 0.3567, 0.7886], ["Nd", 0.1492, 0.4817, 0.7776], ["O", 0.9862, 0.846, 0.6207], ["O", 0.7289, 0.2461, 0.4792], ["O", 0.1263, 0.06, 0.5644], ["O", 0.135, 0.3513, 0.6151], ["O", 0.5423, 0.9433, 0.6079], ["Nd", 0.8521, 0.0898, 0.5271], ["O", 0.1448, 0.8602, 0.8824], ["O", 0.9292, 0.8217, 0.7124], ["Ti", 0.1347, 0.4432, 0.6636], ["O", 0.874, 0.9882, 0.8743], ["Nd", 0.0243, 0.0169, 0.9208], ["O", 0.8291, 0.7379, 0.8471], ["O", 0.4, 0.0919, 0.7031], ["O", 0.6246, 0.129, 0.9819], ["O", 0.389, 0.8691, 0.9815], ["Ti", 0.0725, 0.9963, 0.6165], ["Nd", 0.4927, 0.494, 0.923], ["Ti", 0.1357, 0.6297, 0.5167], ["O", 0.5171, 0.7988, 0.5257], ["O", 0.4139, 0.3427, 0.555], ["Nd", 0.2723, 0.2426, 0.9298], ["O", 0.1373, 0.1136, 0.4415], ["Nd", 0.9178, 0.2725, 0.6196], ["O", 0.23, 0.3896, 0.7062], ["Ti", 0.5453, 0.9738, 0.5501], ["O", 0.1495, 0.6093, 0.6535], ["O", 0.2942, 0.2493, 0.4779], ["Ti", 0.6306, 0.192, 0.7859], ["Nd", 0.2098, 0.2825, 0.5501], ["O", 0.2413, 0.7359, 0.5492], ["O", 0.3583, 0.389, 0.8793], ["O", 0.2062, 0.9515, 0.7458], ["Nd", 0.9608, 0.6298, 0.6183], ["O", 0.5601, 0.704, 0.9596], ["O", 0.7277, 0.8809, 0.7758], ["Nd", 0.74, 0.7101, 0.7251], ["O", 0.8668, 0.2089, 0.9064], ["O", 0.875, 0.3898, 0.4425], ["Nd", 0.8654, 0.4637, 0.5224], ["O", 0.2391, 0.0204, 0.9515], ["O", 0.4903, 0.4513, 0.4748], ["Nd", 0.1503, 0.6542, 0.9041], ["O", 0.9721, 0.4265, 0.6761], ["O", 0.6944, 0.9592, 0.6839], ["O", 0.0564, 0.1035, 0.6622], ["O", 0.8854, 0.3669, 0.9799], ["O", 0.7688, 0.7774, 0.4708], ["O", 0.8852, 0.443, 0.8686], ["O", 0.9908, 0.9774, 0.4809], ["Nd", 0.3517, 0.915, 0.8902], ["O", 0.9496, 0.2774, 0.543], ["O", 0.5361, 0.0365, 0.4704], ["O", 0.68, 0.5944, 0.5393]]}, "definitions": "The barrier for holes is the channel's valence edge less the insulator's, and that for electrons is the insulator's conduction edge less the channel's. By our own rule, the glass's valence edge passes over one filled level for every 20 anions, which in oxides usually puts it 0.2 to 0.7 eV under the highest, and with nitrogen can put it further. Its conduction edge passes over up to as many empty levels that are spread over fewer than ten atoms.", "run_times": ["r²SCAN and HSE06 on the channel's crystal in our DFT code (8 atoms): 26 s on 16 vCPUs (Intel Xeon).", "melt, quench and vibrations of the glass with PET-MAD, 6 runs (91 atoms): 1,977 to 2,054 s each on 4 vCPUs (AMD EPYC).", "r²SCAN relaxation of the glass in our DFT code, 6 runs (91 atoms): 174 to 1,170 s each on 16 vCPUs (AMD EPYC, Intel Xeon).", "levels of the glass in our DFT code, once with HSE06 and twice with dielectric-dependent PBE0, 6 runs (91 atoms): 289 to 610 s each on 16 vCPUs (AMD EPYC, Intel Xeon).", "melt and quench of the insulator on the channel with PET-MAD, 10 runs (208 atoms): 510 to 1,373 s each on 16 vCPUs (AMD EPYC, Intel Xeon).", "r²SCAN relaxation of the stack in our DFT code, 10 runs (208 atoms): 212 to 313 s each on 16 vCPUs (AMD EPYC, Intel Xeon)."]}